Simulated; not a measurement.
{"formula": "TiPtZnAl", "space_group": "F-43m", "property": "orbital make-up of the electronic states", "method": {"name": "r²SCAN, with Löwdin's projections of the states", "program": "our DFT code", "known_error": "In our tests on 61 crystals, our DFT code and VASP agreed within 0.05 eV on a centre and 1 point on a share nine times in ten, but another choice of orbitals often changes a share by 10 to 60% of itself, and typically moves a centre by 0.1 eV, or by 0.3 for an early metal's d and 0.7 for a metal's p."}, "notes": ["Our DFT code projects the states on free atoms' orbitals, made orthogonal by Löwdin's method, and our own script averages over energy, so counts and shares are approximate.", "A shell's centre is the mean energy of the middle 80% of its filled states, over all its element's atoms, and its marks are the means around their 10% and 90% points. Its count includes its share of the bonds, so a formally empty shell has one too.", "In our tests against measurement (in arXiv:1505.05245 and arXiv:2007.11150), r²SCAN put the d states of Zn and Cd 1.6 to 3.2 eV too high.", "Energies are from the Fermi level, and states are counted down to −12 eV, or −17 for Ti 3d, Zn 3d and Al 3p. A shell may have gaps between its marks, so its centre is a mean and needn't be a level. Weight in a distant band can pull a mark far out, and the centre too.", "Densities of states are of both spins, and are converged to about 5%, except beside narrow peaks and in dips. Those at the Fermi level are averaged over about 0.1 eV, so beside a steep edge they take in its tail.", "The rest of the states lies in shells that aren't named, such as most elements' outer s, or in no orbital, as between the atoms. Most metals' empty p shells aren't projected on, so their neighbours' counts and shares take in part of that weight.", "These states are calculated without spin–orbit coupling, which would split Pt 5d."], "structure": {"cell": {"a": 6.201}, "sites": [["Ti", "4a", 0, 0, 0], ["Pt", "4c", 0.25, 0.25, 0.25], ["Zn", "4d", 0.75, 0.75, 0.75], ["Al", "4b", 0.5, 0.5, 0.5]], "relaxed_in": "r²SCAN", "starting_structure": "a calculated one from the Alexandria database"}, "values": {"filled_shells": {"Ti 3d": {"electrons_per_atom": 3.1, "centre_eV": -2.7, "lower_mark_eV": -6.3, "upper_mark_eV": -0.6}, "Pt 5d": {"electrons_per_atom": 9.0, "centre_eV": -4.68, "lower_mark_eV": -6.2, "upper_mark_eV": -2.8}, "Zn 3d": {"electrons_per_atom": 9.9, "centre_eV": -8.37, "lower_mark_eV": -8.6, "upper_mark_eV": -7.9}, "Al 3p": {"electrons_per_atom": 2.9, "centre_eV": -4.37, "lower_mark_eV": -8.1, "upper_mark_eV": -1.4}}, "states_at_the_fermi_level_per_eV_per_atom": 0.48, "mean_states_per_eV_per_atom_in_ranges_from_the_fermi_level": {"−1.5 to 0 eV": 0.33, "−0.3 to 0 eV": 0.38, "0 to 0.3 eV": 0.65, "0 to 1.5 eV": 0.99}, "shares_at_the_fermi_level_percent": {"Ti 3d": 54, "Pt 5d": 15, "Al 3p": 10, "the rest": 20}, "states_at_the_fermi_level_per_eV_per_atom_of_its_element": {"Ti 3d": 1.05, "Pt 5d": 0.28, "Zn 3d": 0.008, "Al 3p": 0.2}}, "ground_state": {"method": "r²SCAN", "program": "our DFT code", "energy_above_hull_meV_per_atom": 80, "magnetic_order": "none"}, "notes_on_the_results": {"notes": ["Within 1.5 eV of the Fermi level the density of states, per eV and atom and averaged over about 0.1 eV, is highest (2.21) at +0.60 eV. It stays above half of that from +0.28 to +0.78 eV. Within 1.5 eV of the Fermi level it is lowest (0.13) at −0.85 eV."]}, "run_times": {"this_property": ["Our DFT code, r²SCAN single point with density of states (4 atoms, 10×10×10 k-mesh, 18×18×18 k-mesh for the density of states): 24 s on 4 vCPUs (Intel Xeon)."]}}